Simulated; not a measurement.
{"formula": "SrB2S4", "space_group": "P2_1/c", "property": "infrared spectrum", "method": {"name": "r²SCAN, from the harmonic vibrations at Γ and the Born charges", "program": "dft", "known_error": "In our tests of r²SCAN on 200 measured infrared and Raman lines of 41 crystals, half of the frequencies were within 1.6% and nine in ten within 7%, soft ones worst, but no intensity was compared with a measurement."}, "notes": ["By symmetry, the optical modes are 21Ag + 21Bg, seen in Raman spectra alone; and 20Au + 19Bu, seen in infrared spectra alone.", "The lines are at their harmonic, transverse frequencies. Stability away from Γ wasn't calculated. Intensities are areas, averaged over directions and for a mole of the formula as it's written. A relative one has the largest as 100, and is null where symmetry forbids the line. Brackets give the direction of the field that is absorbed. Only the main shares of the kinetic energy are given. A line with no motion named may still stretch bonds.", "The remaining notes are on the crystal's structure and ground state.", "The gap in r²SCAN is typically 20 to 30% too narrow, by our tests."], "structure": {"cell": {"a": 6.512, "b": 14.204, "c": 6.12, "beta": 109.98}, "sites": [["Sr", "4e", 0.1889, 0.1032, 0.3043], ["B", "4e", 0.2709, 0.7278, 0.8202], ["B", "4e", 0.4657, 0.5839, 0.5689], ["S", "4e", 0.0857, 0.7389, 0.0062], ["S", "4e", 0.2673, 0.0075, 0.8563], ["S", "4e", 0.3708, 0.5998, 0.8301], ["S", "4e", 0.4724, 0.1957, 0.0609]], "relaxed_in": "r²SCAN", "starting_structure": "a measured one from the Crystallography Open Database"}, "values": {"infrared_active_lines": 39, "strongest_line_cm-1": 585, "its_intensity_km_per_mol": 682, "total_intensity_km_per_mol": 2673, "highest_polar_longitudinal_frequency_cm-1": 791, "lines": [{"frequency_cm-1": 48, "symmetry": "Ag", "relative_intensity": null, "raman_active": true, "kinetic_energy": "S 48%, Sr 45%"}, {"frequency_cm-1": 56, "symmetry": "Au (∥ b)", "relative_intensity": 2, "raman_active": false, "kinetic_energy": "Sr 52%, S 43%"}, {"frequency_cm-1": 62, "symmetry": "Ag", "relative_intensity": null, "raman_active": true, "kinetic_energy": "Sr 64%, S 32%"}, {"frequency_cm-1": 72, "symmetry": "Bg", "relative_intensity": null, "raman_active": true, "kinetic_energy": "Sr 78%, S 20%"}, {"frequency_cm-1": 77, "symmetry": "Au (∥ b)", "relative_intensity": 0, "raman_active": false, "kinetic_energy": "Sr 87%"}, {"frequency_cm-1": 85, "symmetry": "Bg", "relative_intensity": null, "raman_active": true, "kinetic_energy": "Sr 97%"}, {"frequency_cm-1": 88, "symmetry": "Bu (⊥ b)", "relative_intensity": 5, "raman_active": false, "kinetic_energy": "Sr 57%, S 40%"}, {"frequency_cm-1": 91, "symmetry": "Ag", "relative_intensity": null, "raman_active": true, "kinetic_energy": "Sr 90%"}, {"frequency_cm-1": 98, "symmetry": "Bu (⊥ b)", "relative_intensity": 11, "raman_active": false, "kinetic_energy": "Sr 68%, S 27%"}, {"frequency_cm-1": 103, "symmetry": "Bg", "relative_intensity": null, "raman_active": true, "kinetic_energy": "Sr 82%, S 17%"}, {"frequency_cm-1": 110, "symmetry": "Au (∥ b)", "relative_intensity": 3, "raman_active": false, "kinetic_energy": "Sr 57%, S 41%"}, {"frequency_cm-1": 115, "symmetry": "Au (∥ b)", "relative_intensity": 9, "raman_active": false, "kinetic_energy": "S 53%, Sr 38%"}, {"frequency_cm-1": 122, "symmetry": "Bu (⊥ b)", "relative_intensity": 3, "raman_active": false, "kinetic_energy": "Sr 48%, S 47%"}, {"frequency_cm-1": 125, "symmetry": "Ag", "relative_intensity": null, "raman_active": true, "kinetic_energy": "S 63%, Sr 25%"}, {"frequency_cm-1": 129, "symmetry": "Ag", "relative_intensity": null, "raman_active": true, "kinetic_energy": "S 53%, Sr 44%"}, {"frequency_cm-1": 134, "symmetry": "Au (∥ b)", "relative_intensity": 1, "raman_active": false, "kinetic_energy": "S 77%"}, {"frequency_cm-1": 140, "symmetry": "Bg", "relative_intensity": null, "raman_active": true, "kinetic_energy": "S 77%, Sr 16%"}, {"frequency_cm-1": 145, "symmetry": "Bu (⊥ b)", "relative_intensity": 17, "raman_active": false, "kinetic_energy": "S 54%, Sr 38%"}, {"frequency_cm-1": 149, "symmetry": "Bg", "relative_intensity": null, "raman_active": true, "kinetic_energy": "S 85%"}, {"frequency_cm-1": 162, "symmetry": "Ag", "relative_intensity": null, "raman_active": true, "kinetic_energy": "S 74%, Sr 23%"}, {"frequency_cm-1": 166, "symmetry": "Bg", "relative_intensity": null, "raman_active": true, "kinetic_energy": "S 85%"}, {"frequency_cm-1": 175, "symmetry": "Bu (⊥ b)", "relative_intensity": 0, "raman_active": false, "kinetic_energy": "S 87%"}, {"frequency_cm-1": 191, "symmetry": "Bg", "relative_intensity": null, "raman_active": true, "kinetic_energy": "S 89%"}, {"frequency_cm-1": 195, "symmetry": "Au (∥ b)", "relative_intensity": 0, "raman_active": false, "kinetic_energy": "S 87%"}, {"frequency_cm-1": 198, "symmetry": "Ag", "relative_intensity": null, "raman_active": true, "kinetic_energy": "S 97%"}, {"frequency_cm-1": 199, "symmetry": "Bu (⊥ b)", "relative_intensity": 2, "raman_active": false, "kinetic_energy": "S 92%"}, {"frequency_cm-1": 211, "symmetry": "Au (∥ b)", "relative_intensity": 0, "raman_active": false, "kinetic_energy": "S 94%"}, {"frequency_cm-1": 226, "symmetry": "Bu (⊥ b)", "relative_intensity": 2, "raman_active": false, "kinetic_energy": "S 90%"}, {"frequency_cm-1": 232, "symmetry": "Ag", "relative_intensity": null, "raman_active": true, "kinetic_energy": "S 93%"}, {"frequency_cm-1": 239, "symmetry": "Bg", "relative_intensity": null, "raman_active": true, "kinetic_energy": "S 91%"}, {"frequency_cm-1": 240, "symmetry": "Ag", "relative_intensity": null, "raman_active": true, "kinetic_energy": "S 89%"}, {"frequency_cm-1": 242, "symmetry": "Bu (⊥ b)", "relative_intensity": 0, "raman_active": false, "kinetic_energy": "S 89%"}, {"frequency_cm-1": 243, "symmetry": "Au (∥ b)", "relative_intensity": 0, "raman_active": false, "kinetic_energy": "S 93%"}, {"frequency_cm-1": 254, "symmetry": "Au (∥ b)", "relative_intensity": 0, "raman_active": false, "kinetic_energy": "S 90%"}, {"frequency_cm-1": 255, "symmetry": "Bg", "relative_intensity": null, "raman_active": true, "kinetic_energy": "S 89%"}, {"frequency_cm-1": 258, "symmetry": "Ag", "relative_intensity": null, "raman_active": true, "kinetic_energy": "S 83%, B 17%"}, {"frequency_cm-1": 266, "symmetry": "Bu (⊥ b)", "relative_intensity": 1, "raman_active": false, "kinetic_energy": "S 95%"}, {"frequency_cm-1": 280, "symmetry": "Ag", "relative_intensity": null, "raman_active": true, "kinetic_energy": "S 94%"}, {"frequency_cm-1": 289, "symmetry": "Au (∥ b)", "relative_intensity": 0, "raman_active": false, "kinetic_energy": "S 91%"}, {"frequency_cm-1": 291, "symmetry": "Bg", "relative_intensity": null, "raman_active": true, "kinetic_energy": "S 91%"}, {"frequency_cm-1": 298, "symmetry": "Bu (⊥ b)", "relative_intensity": 1, "raman_active": false, "kinetic_energy": "S 91%"}, {"frequency_cm-1": 302, "symmetry": "Bu (⊥ b)", "relative_intensity": 0, "raman_active": false, "kinetic_energy": "S 88%"}, {"frequency_cm-1": 312, "symmetry": "Bg", "relative_intensity": null, "raman_active": true, "kinetic_energy": "S 91%"}, {"frequency_cm-1": 313, "symmetry": "Ag", "relative_intensity": null, "raman_active": true, "kinetic_energy": "S 90%"}, {"frequency_cm-1": 318, "symmetry": "Bg", "relative_intensity": null, "raman_active": true, "kinetic_energy": "S 95%"}, {"frequency_cm-1": 321, "symmetry": "Au (∥ b)", "relative_intensity": 0, "raman_active": false, "kinetic_energy": "S 93%"}, {"frequency_cm-1": 339, "symmetry": "Ag", "relative_intensity": null, "raman_active": true, "kinetic_energy": "S 94%"}, {"frequency_cm-1": 356, "symmetry": "Au (∥ b)", "relative_intensity": 3, "raman_active": false, "kinetic_energy": "S 93%"}, {"frequency_cm-1": 383, "symmetry": "Bg", "relative_intensity": null, "raman_active": true, "kinetic_energy": "S 96%"}, {"frequency_cm-1": 394, "symmetry": "Bu (⊥ b)", "relative_intensity": 0, "raman_active": false, "kinetic_energy": "S 98%"}, {"frequency_cm-1": 397, "symmetry": "Ag", "relative_intensity": null, "raman_active": true, "kinetic_energy": "S 97%"}, {"frequency_cm-1": 410, "symmetry": "Bg", "relative_intensity": null, "raman_active": true, "kinetic_energy": "S 95%"}, {"frequency_cm-1": 410, "symmetry": "Au (∥ b)", "relative_intensity": 4, "raman_active": false, "kinetic_energy": "S 95%"}, {"frequency_cm-1": 429, "symmetry": "Bu (⊥ b)", "relative_intensity": 0, "raman_active": false, "kinetic_energy": "S 98%"}, {"frequency_cm-1": 431, "symmetry": "Au (∥ b)", "relative_intensity": 0, "raman_active": false, "kinetic_energy": "S 98%"}, {"frequency_cm-1": 431, "symmetry": "Ag", "relative_intensity": null, "raman_active": true, "kinetic_energy": "S 98%"}, {"frequency_cm-1": 433, "symmetry": "Bg", "relative_intensity": null, "raman_active": true, "kinetic_energy": "S 98%"}, {"frequency_cm-1": 514, "symmetry": "Bg", "relative_intensity": null, "raman_active": true, "kinetic_energy": "B 88%", "motion": "stretches B–S"}, {"frequency_cm-1": 516, "symmetry": "Ag", "relative_intensity": null, "raman_active": true, "kinetic_energy": "B 88%", "motion": "stretches B–S"}, {"frequency_cm-1": 585, "symmetry": "Au (∥ b)", "relative_intensity": 100, "raman_active": false, "kinetic_energy": "B 81%, S 19%", "motion": "stretches B–S"}, {"frequency_cm-1": 602, "symmetry": "Bu (⊥ b)", "relative_intensity": 77, "raman_active": false, "kinetic_energy": "B 81%, S 18%", "motion": "stretches B–S"}, {"frequency_cm-1": 610, "symmetry": "Ag", "relative_intensity": null, "raman_active": true, "kinetic_energy": "B 81%, S 19%", "motion": "stretches B–S"}, {"frequency_cm-1": 611, "symmetry": "Au (∥ b)", "relative_intensity": 18, "raman_active": false, "kinetic_energy": "B 83%, S 17%", "motion": "stretches B–S"}, {"frequency_cm-1": 617, "symmetry": "Bu (⊥ b)", "relative_intensity": 6, "raman_active": false, "kinetic_energy": "B 82%, S 18%", "motion": "stretches B–S"}, {"frequency_cm-1": 627, "symmetry": "Bg", "relative_intensity": null, "raman_active": true, "kinetic_energy": "B 80%, S 20%", "motion": "stretches B–S"}, {"frequency_cm-1": 634, "symmetry": "Au (∥ b)", "relative_intensity": 5, "raman_active": false, "kinetic_energy": "B 83%, S 17%", "motion": "stretches B–S"}, {"frequency_cm-1": 639, "symmetry": "Bu (⊥ b)", "relative_intensity": 12, "raman_active": false, "kinetic_energy": "B 85%", "motion": "stretches B–S"}, {"frequency_cm-1": 650, "symmetry": "Ag", "relative_intensity": null, "raman_active": true, "kinetic_energy": "B 81%, S 19%", "motion": "stretches B–S"}, {"frequency_cm-1": 658, "symmetry": "Bu (⊥ b)", "relative_intensity": 25, "raman_active": false, "kinetic_energy": "B 84%, S 16%", "motion": "stretches B–S"}, {"frequency_cm-1": 660, "symmetry": "Au (∥ b)", "relative_intensity": 9, "raman_active": false, "kinetic_energy": "B 88%", "motion": "stretches B–S"}, {"frequency_cm-1": 666, "symmetry": "Bg", "relative_intensity": null, "raman_active": true, "kinetic_energy": "B 83%, S 17%", "motion": "stretches B–S"}, {"frequency_cm-1": 676, "symmetry": "Bg", "relative_intensity": null, "raman_active": true, "kinetic_energy": "B 91%", "motion": "stretches B–S"}, {"frequency_cm-1": 677, "symmetry": "Ag", "relative_intensity": null, "raman_active": true, "kinetic_energy": "B 91%", "motion": "stretches B–S"}, {"frequency_cm-1": 698, "symmetry": "Au (∥ b)", "relative_intensity": 1, "raman_active": false, "kinetic_energy": "B 93%", "motion": "stretches B–S"}, {"frequency_cm-1": 708, "symmetry": "Bg", "relative_intensity": null, "raman_active": true, "kinetic_energy": "B 95%", "motion": "stretches B–S"}, {"frequency_cm-1": 745, "symmetry": "Bu (⊥ b)", "relative_intensity": 13, "raman_active": false, "kinetic_energy": "B 85%, S 15%", "motion": "stretches B–S"}, {"frequency_cm-1": 746, "symmetry": "Ag", "relative_intensity": null, "raman_active": true, "kinetic_energy": "B 86%", "motion": "stretches B–S"}, {"frequency_cm-1": 757, "symmetry": "Au (∥ b)", "relative_intensity": 21, "raman_active": false, "kinetic_energy": "B 85%", "motion": "stretches B–S"}, {"frequency_cm-1": 759, "symmetry": "Bg", "relative_intensity": null, "raman_active": true, "kinetic_energy": "B 85%, S 15%", "motion": "stretches B–S"}, {"frequency_cm-1": 775, "symmetry": "Ag", "relative_intensity": null, "raman_active": true, "kinetic_energy": "B 88%", "motion": "stretches B–S"}, {"frequency_cm-1": 777, "symmetry": "Bu (⊥ b)", "relative_intensity": 35, "raman_active": false, "kinetic_energy": "B 87%", "motion": "stretches B–S"}]}, "ground_state": {"method": "r²SCAN", "program": "dft", "energy_above_hull_meV_per_atom": 0, "magnetic_order": "none"}, "notes_on_the_results": {"notes": ["The Born charges, as means over directions and each element's atoms, are 2.69 for Sr, 1.62 for B and −1.48 for S."]}, "run_times": {"this_property": ["r²SCAN DFPT Γ-point phonons, permittivity and Born charges with their ground state (28 atoms, 20 k-points, 80-point k-mesh for the density and further k-points of its own for the field's response): 2.5 min on 16 vCPUs (AMD EPYC)."]}}